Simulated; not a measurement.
{"material": "amorphous Al₇₇Hf₁₅Zr₈ oxide", "family": "amorphous high-κ oxides", "design": {"base": "Al", "second": "Zr", "second_percent": 8, "third": "Hf", "third_percent": 15, "fourth": null, "fourth_percent": 0, "nitrogen": 0}, "nominal_atomic_percent": {"Al": 29.45, "Hf": 5.74, "O": 61.76, "Zr": 3.06}, "method": "One cell of this glass, which learned potentials quenched from the melt and DFT then relaxed. One cell's values scatter about the glass's. Springs kept the hot anions from pairing. So fast a quench leaves more disorder than a real glass has, and the composition may really crystallise or unmix. VASP then calculated the cells in r²SCAN+rVV10 at one k-point, without spin. A cell counts as relaxed if no force is over 0.15 eV/Å. A learned potential proposes how the ions follow a strain or a field, and directions in which it slides are pinned. That can leave one cell's modulus a fifth too high. The moduli are Voigt's averages, an upper bound. Neighbours are counted within 1.32 times the cation's usual distance to its three nearest anions, and their means are over the cations. The mean bond length averages each kind of bond's median. The formation energy is from the elements' crystals and molecules, whose runs had their own cutoff and k-meshes, with no correction. The electrons' responses are plain r²SCAN's. The spectrum is of independent electrons on a finer mesh, with the empty bands raised by HSE06's shift. Tauc's line is fitted where α is 30,000 to 200,000 per cm, and no gap is given where it ends well below the cells' lowest transitions. The index is at 633 nm, from ε∞ in a finite field, with that spectrum's dispersion.", "check_against_measurements": {"summary": "Against measurements on dense films and bulk glasses of oxides and oxynitrides, this method's mean error, and its root-mean-square error in a change, were: density 1% low and 5% (45 cases); Young's modulus 18% low and 21% (29 cases); index 1% high and 3% (34 cases); dielectric constant κ 3% low and 37% (76 cases); Tauc gap 13% low and 23% (31 cases, and 1 with no value). Over amorphous materials of all sorts, they were 1% high and 2% for 50 bond lengths, and 1% high and 13% for 53 coordination numbers. No formation energy or thermal conductivity was compared.", "properties": {"density": {"bar": "met", "least_change_taken_as_resolved": "12%"}, "Young's modulus": {"bar": "missed, with an error in a change of 21% (23% among films), against a bar of 11% and 64% for predicting no change", "least_change_taken_as_resolved": "26%"}, "refractive index": {"bar": "missed, with an error in a change of 4.1% among films, against a bar of 3.5% and 19% for predicting no change", "least_change_taken_as_resolved": "7%"}, "dielectric constant κ": {"bar": "missed, with an error in a change of 37% (45% among films), against a bar of 15% and 90% for predicting no change", "least_change_taken_as_resolved": "57%"}, "Tauc gap": {"bar": "missed, with an error in a change of 23%, against a bar of 9% and 39% for predicting no change", "least_change_taken_as_resolved": "26%"}, "mean bond length": {"bar": "missed, with an error in a change of 2.7% among films, against a bar of 2% and 22% for predicting no change", "least_change_taken_as_resolved": "4%"}, "mean coordination number": {"bar": "missed, with an error in a change of 13% (15% among films), against a bar of 10% and 69% for predicting no change", "least_change_taken_as_resolved": "17%"}}}, "atoms_in_the_cell": {"Al": 30, "Hf": 6, "O": 63, "Zr": 3}, "density_g_per_cm3": 4.759, "youngs_modulus_gpa": 158.901, "mean_coordination": 5.154, "mean_bond_length_angstrom": 1.903, "formation_energy_ev_per_atom": -3.339, "static_dielectric_constant": 12.147, "refractive_index": 1.826, "tauc_gap_ev": 5.356, "bulk_modulus_gpa": 130.501, "shear_modulus_gpa": 61.254, "electronic_dielectric_constant": 3.267, "hse06_gap_between_levels_at_gamma_ev": 4.588, "failures": [], "structure_from_the_learned_potential": {"cubic_cell_side_angstrom": 10.333, "positions_angstrom": {"Al": [[9.412, 1.316, 3.306], [10.205, 2.413, 6.5], [3.645, 8.205, 8.865], [9.004, 6.428, 9.01], [3.048, 8.393, 6.11], [7.613, 4.893, 6.21], [2.648, 6.082, 3.921], [1.383, 3.688, 3.097], [5.64, 3.666, 8.143], [8.542, 7.547, 4.32], [2.662, 4.17, 0.771], [10.044, 5.422, 6.66], [1.905, 0.379, 1.084], [5.648, 7.681, 4.219], [1.885, 1.069, 4.421], [9.976, 8.507, 6.848], [9.75, 4.641, 0.909], [4.111, 3.016, 2.724], [9.23, 1.733, 0.301], [4.119, 10.244, 3.571], [4.439, 6.092, 6.743], [9.466, 4.497, 4.172], [9.361, 0.464, 8.002], [4.509, 1.7, 10.209], [6.825, 10.078, 9.74], [1.684, 2.031, 9.102], [6.25, 6.208, 9.77], [8.488, 7.802, 1.081], [7.781, 10.282, 5.666], [0.63, 8.724, 9.739]], "Hf": [[6.515, 8.059, 7.228], [1.822, 5.736, 8.813], [3.766, 7.118, 1.389], [0.904, 8.581, 3.166], [4.411, 0.803, 7.106], [2.822, 3.636, 6.306]], "O": [[5.074, 1.355, 3.137], [9.886, 8.575, 5.089], [3.533, 5.295, 5.322], [1.999, 7.736, 9.461], [2.957, 0.865, 10.063], [1.25, 4.663, 7.144], [5.576, 6.201, 1.124], [0.039, 5.536, 9.796], [2.8, 1.939, 7.629], [3.215, 0.002, 5.119], [0.864, 9.312, 1.055], [8.674, 0.872, 1.776], [2.714, 10.015, 2.559], [9.478, 3.845, 5.911], [6.271, 4.541, 9.421], [3.359, 9.442, 7.563], [5.912, 0.844, 0.533], [5.024, 7.049, 8.457], [9.08, 1.054, 6.302], [6.633, 3.447, 6.671], [4.777, 7.978, 5.817], [5.863, 9.704, 8.321], [4.354, 2.462, 5.579], [7.786, 0.955, 4.064], [8.688, 3.332, 0.523], [10.072, 2.889, 3.481], [2.064, 7.829, 4.76], [7.6, 4.163, 4.403], [3.138, 5.712, 0.084], [9.453, 7.964, 9.977], [7.402, 7.245, 8.776], [0.673, 1.479, 0.315], [0.084, 1.967, 8.2], [2.511, 2.246, 3.25], [4.001, 2.955, 0.96], [8.338, 9.271, 7.214], [1.004, 4.046, 1.438], [5.662, 3.734, 3.107], [0.353, 9.591, 8.137], [5.192, 2.01, 8.612], [0.463, 0.297, 3.699], [3.075, 4.558, 2.665], [8.588, 5.242, 7.706], [1.353, 2.234, 5.595], [7.222, 8.571, 5.138], [2.105, 3.702, 9.468], [9.08, 5.154, 2.534], [4.2, 8.587, 0.194], [7.224, 9.048, 0.864], [8.343, 0.67, 9.424], [2.884, 6.963, 7.284], [1.906, 7.032, 2.391], [6.275, 6.112, 6.312], [1.047, 4.989, 4.258], [9.257, 8.045, 2.69], [4.26, 6.934, 3.383], [4.149, 4.514, 7.62], [5.503, 9.214, 3.254], [7.037, 6.791, 3.473], [9.02, 6.077, 5.242], [0.008, 6.97, 7.578], [7.979, 6.143, 0.579], [6.173, 0.691, 5.975]], "Zr": [[6.997, 5.15, 2.338], [6.741, 0.196, 2.258], [6.263, 2.574, 4.836]]}}, "structure_relaxed_by_dft": {"cubic_cell_side_angstrom": 10.333, "positions_angstrom": {"Al": [[9.417, 1.319, 3.309], [10.194, 2.419, 6.511], [3.637, 8.204, 8.871], [8.99, 6.414, 9.029], [3.046, 8.373, 6.124], [7.62, 4.885, 6.205], [2.653, 6.095, 3.918], [1.391, 3.696, 3.095], [5.639, 3.657, 8.138], [8.538, 7.551, 4.317], [2.667, 4.176, 0.764], [10.046, 5.424, 6.656], [1.917, 0.36, 1.062], [5.65, 7.685, 4.225], [1.888, 1.077, 4.433], [9.983, 8.499, 6.848], [9.754, 4.639, 0.912], [4.115, 3.027, 2.725], [9.238, 1.724, 0.302], [4.124, 10.256, 3.571], [4.445, 6.082, 6.743], [9.463, 4.495, 4.173], [9.356, 0.459, 8.008], [4.516, 1.705, 10.203], [6.817, 10.08, 9.737], [1.691, 2.027, 9.096], [6.225, 6.212, 9.754], [8.481, 7.799, 1.079], [7.774, 10.284, 5.668], [0.625, 8.719, 9.743]], "Hf": [[6.514, 8.062, 7.227], [1.82, 5.729, 8.804], [3.765, 7.119, 1.394], [0.896, 8.589, 3.176], [4.397, 0.796, 7.09], [2.814, 3.634, 6.282]], "O": [[5.08, 1.364, 3.133], [9.885, 8.577, 5.087], [3.536, 5.302, 5.319], [1.995, 7.734, 9.461], [2.968, 0.865, 10.047], [1.24, 4.645, 7.142], [5.581, 6.215, 1.118], [0.037, 5.528, 9.799], [2.799, 1.94, 7.622], [3.228, 0.022, 5.124], [0.863, 9.302, 1.063], [8.677, 0.877, 1.778], [2.715, 10.037, 2.559], [9.463, 3.849, 5.916], [6.257, 4.543, 9.417], [3.347, 9.434, 7.562], [5.913, 0.846, 0.528], [5.017, 7.049, 8.458], [9.063, 1.061, 6.316], [6.632, 3.443, 6.668], [4.776, 7.969, 5.825], [5.856, 9.706, 8.314], [4.353, 2.467, 5.575], [7.799, 0.945, 4.068], [8.697, 3.325, 0.528], [10.08, 2.894, 3.481], [2.066, 7.839, 4.766], [7.604, 4.161, 4.401], [3.139, 5.722, 0.079], [9.453, 7.955, 9.978], [7.394, 7.244, 8.781], [0.68, 1.46, 0.306], [0.09, 1.956, 8.202], [2.53, 2.281, 3.299], [3.993, 2.949, 0.961], [8.341, 9.264, 7.216], [1.009, 4.044, 1.433], [5.663, 3.745, 3.109], [0.346, 9.582, 8.142], [5.19, 2.006, 8.601], [0.472, 0.304, 3.7], [3.083, 4.583, 2.65], [8.588, 5.248, 7.705], [1.336, 2.231, 5.607], [7.222, 8.566, 5.148], [2.111, 3.703, 9.461], [9.085, 5.155, 2.534], [4.192, 8.595, 0.197], [7.22, 9.046, 0.857], [8.342, 0.664, 9.43], [2.886, 6.944, 7.29], [1.903, 7.042, 2.398], [6.28, 6.109, 6.316], [1.058, 4.985, 4.269], [9.245, 8.056, 2.687], [4.262, 6.95, 3.387], [4.148, 4.499, 7.607], [5.512, 9.224, 3.273], [7.038, 6.799, 3.472], [9.024, 6.081, 5.233], [0.018, 6.962, 7.577], [7.99, 6.133, 0.573], [6.164, 0.687, 5.965]], "Zr": [[6.998, 5.153, 2.333], [6.745, 0.195, 2.255], [6.264, 2.57, 4.832]]}}, "run_times": ["melt and quench on the learned potential PET-MAD-S 1.6 (with VASP's single points, to correct its pressure), 6 runs (102 atoms): 6,237 to 6,448 s each on 4 vCPUs (AMD EPYC).", "r²SCAN+rVV10 relaxation in VASP, 6 runs (102 atoms): 287 to 379 s each on 16 vCPUs (AMD EPYC).", "r²SCAN response to a field in VASP, 4 runs (102 atoms): 885 to 1,290 s each on 16 vCPUs (AMD EPYC).", "r²SCAN+rVV10 force constants in VASP, 4 runs (102 atoms): 597 to 970 s each on 16 vCPUs (AMD EPYC, Intel Xeon).", "r²SCAN+rVV10 elastic constants in VASP, 6 runs (102 atoms): 370 to 1,185 s each on 16 vCPUs (AMD EPYC).", "HSE06 levels in VASP, 4 runs (102 atoms): 112 to 199 s each on 16 vCPUs (AMD EPYC, Intel Xeon).", "r²SCAN optical spectrum in VASP, 4 runs (102 atoms): 385 to 806 s each on 16 vCPUs (AMD EPYC)."]}